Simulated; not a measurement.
{"formula": "Na2RaFeV2O8", "space_group": "C2/m", "property": "relaxed structure and formation energy", "method": {"name": "r²SCAN+U (U = 2.5 eV on Fe and 1 eV on V)", "program": "dft", "known_error": "On oxides and halides with a U in our tests, it missed measured formation enthalpies by 0.03 eV per atom and volumes by 1% on average."}, "notes": ["DFT took every step of the relaxation. No distortion of lower symmetry was looked for, except any that an order of spins or orbitals brings, so the crystal may be unstable against one.", "The values with spin–orbit coupling rest on a further run, with no atom moved and the spins started along c. All the others leave it out.", "The hull is built from a list of measured and predicted phases of these elements, in the same method. Most of those were relaxed by a learned potential and then loosely by DFT, which in a few left the potential's cell as it was.", "The energies of the metals with a U, and of O₂, F₂ and Cl₂, each have a shift that is fitted to measured formation enthalpies.", "A label such as O1 counts that element's sites, in the structure's order.", "The formation energy is relative to bcc Na, bcc Ra, Fe's fitted energy, V's fitted energy and O₂'s fitted energy.", "Nearly all the compounds of Ra from which the hull is built are copies of like elements' compounds, so a missing competing phase is likelier than usual.", "Radium has no stable isotope, so this crystal is radioactive.", "In our tests on oxides, the gap in r²SCAN with a U missed measured ones by 0.5 eV on average, and was about as often too wide as too narrow.", "r²SCAN+U can choose the wrong magnetic order, or give one to a crystal that really has none.", "With a U, an order of the d orbitals can distort a crystal far more than it really does."], "caution": "Some of these results are doubtful; see the notes after them.", "values": {"formation_energy_eV_per_atom": -2.45, "energy_above_hull_meV_per_atom": 0, "band_gap_eV": 1.66, "gap_is_direct": false, "least_direct_gap_eV": 1.74, "density_g_per_cm3": 4.7, "volume_Å3_per_atom": 14.07, "magnetic_order": "ferromagnetic", "kind_of_order_is_decided_in_this_method": false, "net_moment_μB_per_formula_unit": 4.0, "formation_energy_with_spin_orbit_eV_per_atom": -2.449, "band_gap_with_spin_orbit_eV": 1.66, "dimensions_of_bonding": 3, "is_polar": false, "nearest_neighbours_Å": {"V–O": 1.69, "Fe–O": 2.08, "Na–O": 2.36, "Ra–O": 2.82}, "neighbours": {"Na": "10 O (1 at 2.36 and 9 at 2.80 to 2.99 Å)", "Ra": "12 O (6 at 2.82 to 2.83 and 6 at 3.23 to 3.29 Å)", "Fe": "6 O (4 at 2.08 and 2 at 2.12 Å) [FeO₆ octahedron, angles 86 to 94°]", "V": "4 O (1 at 1.69, 1 at 1.71 and 2 at 1.72 Å) [VO₄ tetrahedron]", "O1 and O3": "1 V at 1.71 to 1.72 Å, 1 Fe at 2.08 to 2.12 Å (V–O–Fe 163 to 164°), 3 Na at 2.80 to 2.99 Å and 1 Ra at 2.82 to 2.83 Å", "O2": "1 V at 1.69 Å, 1 Na at 2.36 Å and 3 Ra (2 at 3.23 and 1 at 3.29 Å)"}, "shortest_distances_of_other_pairs_Å": {"Na–V": 3.11, "Na–Fe": 3.44, "Ra–Fe": 3.58, "Ra–V": 3.65, "Fe–V": 3.76}, "lowest_mixture_of_other_formulas": [{"formula": "Ra3V2O8", "space_group": "R-3m", "share_of_atoms": 0.309, "formation_energy_eV_per_atom": -3.009, "structure_is_by_analogy": true}, {"formula": "Na3VO4", "space_group": "Pmn2_1", "share_of_atoms": 0.286, "formation_energy_eV_per_atom": -2.288, "structure_is_from": "the Materials Project"}, {"formula": "Na3V5O12", "space_group": "Ia-3d", "share_of_atoms": 0.238, "formation_energy_eV_per_atom": -2.457, "structure_is_from": "Alexandria"}, {"formula": "Fe3O4", "space_group": "Imma", "share_of_atoms": 0.167, "formation_energy_eV_per_atom": -1.65, "structure_is_from": "the Materials Project"}], "energy_above_that_mixture_meV_per_atom": -5}, "structure": {"cell": {"a": 9.825, "b": 5.595, "c": 7.167, "beta": 90.02}, "sites": [["Na", "4i", 0.3363, 0, 0.6674], ["Ra", "2a", 0, 0, 0], ["Fe", "2c", 0, 0, 0.5], ["V", "4i", 0.333, 0, 0.2337], ["O", "4i", 0.1701, 0, 0.3179], ["O", "4i", 0.3349, 0, 0.9973], ["O", "8j", 0.0856, 0.2528, 0.6784]], "relaxed_in": "r²SCAN+U (U = 2.5 eV on Fe and 1 eV on V)", "before_relaxation": {"source": "a guess, made by putting other elements into another crystal's structure, with its cell estimated from like compounds, by learned potentials and a fit to DFT's volumes", "space_group": "P-3m1", "cell": {"a": 5.546, "c": 7.031}, "sites": [["Na", "2d", "1/3", "2/3", 0.3376], ["Ra", "1a", 0, 0, 0], ["Fe", "1b", 0, 0, 0.5], ["V", "2d", "1/3", "2/3", 0.7674], ["O", "2d", "1/3", "2/3", 0.011], ["O", "6i", 0.1658, 0.8342, 0.6753]]}}, "notes_on_the_results": {"notes": ["Another state ties with parallel spins, which are shown by convention.", "The crystal's relaxation began in space group P-3m1 with 14 atoms in the primitive cell, and didn't keep that symmetry.", "Through its 10 O, Na shares faces with 3 Na, 3 Ra, 3 Fe and 1 V, edges with 3 V, and corners with 6 Na, 3 Ra and 1 V. Through its 12 O, Ra shares faces with 6 Na and 2 Fe, edges with 6 Ra and 6 V, and corners with 6 Na. Through its 6 O, Fe shares faces with 6 Na and 2 Ra, and corners with 6 V. Through its 4 O, V shares a face with 1 Na, edges with 3 Na and 3 Ra, and corners with 1 Na and 3 Fe.", "Another structure of this formula, one built by analogy with a form of Na₂BaFeV₂O₈, in space group P-3m1, is level with the crystal, and has nearly the same volume.", "The magnetic order is undecided, since the lowest states are too close to rank with confidence.", "The gap depends on the order: in r²SCAN+U and on the same k-points, another state, with opposed spins and no net moment, has a gap that is 0.07 eV wider.", "Occupations of the d shells' natural orbitals, out of 1 for each spin, with U = 2.5 eV on Fe and 1 eV on V: Fe, majority 1.00, 0.99 × 2, 0.98 × 2 and minority 0.96, 0.11, 0.10, 0.04 × 2; V, majority 0.36 × 3, 0.30 × 2 and minority 0.35, 0.34 × 2, 0.31, 0.29.", "The electrons with a U may settle in several states, and this is the lowest that a search found in this cell. The orbitals with a U have less symmetry than the starting structure, and the atoms were free to follow.", "The band gap is indirect, from the zone-boundary point k = (1, 0, −0.5) to Γ. Both edges of the gap belong to the minority spin. The least direct gap within one spin lies at the zone-boundary point k = (1, 0, −0.5). Here k is in the reciprocal axes of the conventional cell."]}, "run_times": {"relaxation_and_ground_state": ["r²SCAN+U single point, 15 runs (14 atoms): from 21 s (48 k-points, light settings) to 7.1 min (48 k-points, spin-polarised) on 4 vCPUs (Intel Xeon), summing to 23 min.", "r²SCAN+U single point, 5 runs (28 atoms, 24 k-points, spin-polarised, light settings): 13 to 30 s each on 16 vCPUs, summing to 1.9 min.", "r²SCAN+U search for the lowest filling of the orbitals, 3 runs (14 atoms, 18 k-points, spin-polarised, light settings): 25 s to 5.8 min each on 4 vCPUs (Intel Xeon), summing to 12 min.", "r²SCAN+U relaxation, 7 runs (spin-polarised): from 71 s (14 atoms, 240 k-points, 2 steps) to 4.8 min (14 atoms, 48 k-points, 20 steps) on 16 vCPUs (Intel Xeon), summing to 20 min.", "r²SCAN+U single point with band energies, 2 runs (14 atoms, 240 k-points, spin-polarised): 53 s (bands at 10 k-points) and 72 s (bands at 87 k-points) on 16 vCPUs (Intel Xeon).", "r²SCAN+U single point with band energies (14 atoms, 36 k-points, bands at 13 k-points, spin-polarised): 58 s on 4 vCPUs (Intel Xeon).", "r²SCAN+U+SOC single point with band energies (14 atoms, 36 k-points, bands at 13 k-points): 80 s on 16 vCPUs (Intel Xeon).", "Together these used 9.0 vCPU-hours."]}}